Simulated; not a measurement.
{"formula": "RbCuHgSe2", "space_group": "P2/c", "property": "Bader charges", "method": {"name": "r²SCAN+rVV10, with Bader's analysis of the density", "program": "our DFT code", "known_error": "In our tests on over 100 crystals, our DFT code's and VASP's mean charges of an element differed by 0.01 e in the median, and by about 0.3 e at most, in perchlorates, where our DFT code's match a calculation with all the electrons."}, "notes": ["A Bader charge is not an oxidation state: in a salt it's usually smaller, and in an alloy it also counts how the atoms share the space.", "Our own script averages the atoms' charges, and gives any maximum of the density on a bond between two like atoms of a non-metal or metalloid to those atoms.", "The values leave out spin–orbit coupling.", "The remaining notes are on the crystal's structure and ground state.", "r²SCAN+rVV10 puts Cu's and Ag's filled d levels too high, so such a compound's gap is typically 0.6 to 1.1 eV too narrow, and can close."], "values": {"mean_charges_e": {"Rb": 0.82, "Cu": 0.31, "Hg": 0.35, "Se": -0.73}, "mean_basin_volumes_Å3": {"Rb": 28.5, "Cu": 17.7, "Hg": 23.6, "Se": 33.4}}, "structure": {"cell": {"a": 7.56, "b": 5.802, "c": 6.584, "beta": 109.05}, "sites": [["Rb", "2e", 0, 0.2571, 0.25], ["Cu", "2b", 0.5, 0.5, 0], ["Hg", "2f", 0.5, 0.0831, 0.25], ["Se", "4g", 0.2691, 0.2366, 0.8785]], "relaxed_in": "r²SCAN+rVV10", "starting_structure": "a calculated one from the Alexandria database"}, "ground_state": {"method": "r²SCAN+rVV10", "program": "our DFT code", "energy_above_hull_meV_per_atom": 63, "magnetic_order": "none"}, "run_times": {"this_property": ["Our DFT code, r²SCAN+rVV10 single point with Bader charges (10 atoms, 150 k-points): 21 s on 16 vCPUs (Intel Xeon)."]}}